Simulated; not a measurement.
{"formula": "Hg3Se2Br2", "space_group": "C2/m", "property": "relaxed structure and ground state", "method": {"name": "MS2", "program": "VASP 6.6.1", "in_general": "The crystal is relaxed with density functional theory in VASP, a plane-wave PAW code, using MS2, a meta-GGA functional, with spin. DFT starts from a learned potential's guess (PET-MAD or PET-OMat) where that lies near the starting structure, and from the starting structure too where the guess goes far. A few collinear magnetic orders are tried wherever a moment survives, and the relaxation keeps the starting symmetry unless such an order lowers it. All this is at 0 K, for perfectly ordered crystals, without zero-point energy, spin–orbit coupling, a Hubbard U or long-range dispersion forces. VASP gives the energies, forces and stresses, and our own optimiser moves the atoms and the cell, with the stress corrected for the finite cutoff. In our tests, runs on one structure settled in states up to 0.17 eV per atom apart, and volumes were up to 8% too small."}, "values": {"volume_Å3_per_atom": 29.91, "density_g_per_cm3": 7.29, "formation_energy_eV_per_atom": -0.357, "band_gap_eV": 1.75, "least_direct_gap_eV": 1.87, "magnetic_order": "none"}, "structure": {"cell": {"a": 17.749, "b": 9.506, "c": 9.927, "beta": 90.67}, "sites": [["Hg", "4e", 0.25, 0.25, 0], ["Hg", "4g", 0, 0.2444, 0], ["Hg", "4i", 0.235, 0, 0.2808], ["Hg", "4i", 0.48, 0, 0.7232], ["Hg", "8j", 0.1226, 0.2181, 0.7088], ["Se", "8j", 0.0179, 0.237, 0.2517], ["Se", "8j", 0.2361, 0.2621, 0.252], ["Br", "4i", 0.1245, 0, 0.5097], ["Br", "4i", 0.1268, 0, 0.9731], ["Br", "4i", 0.3802, 0, 0.4701], ["Br", "4i", 0.3765, 0, 0.021]], "relaxed_in": "MS2", "starting_structure": "a measured one from the Crystallography Open Database", "before_relaxation": {"space_group": "C2/m", "cell": {"a": 17.529, "b": 9.408, "c": 9.775, "beta": 90.49}, "sites": [["Hg", "4e", 0.25, 0.25, 0], ["Hg", "4g", 0, 0.2354, 0], ["Hg", "4i", 0.227, 0, 0.2855], ["Hg", "4i", 0.4751, 0, 0.7295], ["Hg", "8j", 0.124, 0.2236, 0.7012], ["Se", "8j", 0.0182, 0.2355, 0.2549], ["Se", "8j", 0.2347, 0.264, 0.254], ["Br", "4i", 0.1176, 0, 0.51], ["Br", "4i", 0.1259, 0, 0.9776], ["Br", "4i", 0.3757, 0, 0.4783], ["Br", "4i", 0.3769, 0, 0.025]]}}, "measured": ["Measured at an unlisted temperature: a = 17.529 Å, b = 9.408 Å, c = 9.775 Å and β = 90.49° (Journal of Alloys and Compounds 365, 121, 2004; COD 1532891). The relaxed volume is 3.9% larger. In the measured cell, the relaxed fractional coordinates put every atom within 0.15 Å of its measured place."], "notes_on_the_results": {"notes": ["Relaxed Hg₃Se₂Br₂: space group C2/m, 28 atoms in the primitive cell, 29.91 Å³ per atom, 7.29 g/cm³", "Neighbours: Hg1, Hg2 and Hg4 have 2 Se at 2.51 to 2.52 Å (168 to 180° apart) and 4 Br at 3.06 to 3.58 Å. Hg3 has 2 Se at 2.51 Å (167° apart) and 4 Br (2 at 3.02 to 3.17 and 2 at 3.59 to 3.62 Å). Hg5 has 2 Se at 2.54 Å (160° apart), 4 Br (1 at 2.86, 2 at 3.21 to 3.34 and 1 at 3.79 Å) and 4 Hg at 3.65 to 3.69 Å. Se1 and Se2 have 3 Hg at 2.51 to 2.54 Å. Br1 has 3 Hg (2 at 2.86 and 1 at 3.02 Å). Br2 has 7 Hg at 3.24 to 3.59 Å. Br3 has 5 Hg at 3.06 to 3.21 Å. Br4 has 9 Hg at 3.27 to 3.79 Å.", "Formation energy: −0.357 eV per atom, from solid Hg (space group R-3m), trigonal Se (space group P3_121) and solid Br₂ (space group Cmce).", "Magnetism: no moments survive from a start with parallel spins.", "Band gap (MS2): 1.75 eV, indirect, from the zone-boundary point k = (1, 0, 0) to Γ. The least direct gap is 1.87 eV, at Γ. Here k is in the reciprocal axes of the conventional cell."]}, "run_times": {"this_calculation": ["VASP, MS2 single point (28 atoms, 6 k-points, spin-polarised, light settings): 5.0 min on 16 vCPUs (AMD EPYC).", "The learned potential PET-OMat, finite-difference Hessian to precondition DFT's relaxation, 2 runs (28 atoms): 12 to 14 s each on 4 vCPUs (AMD EPYC).", "VASP, MS2 relaxation (28 atoms, 6 k-points, 10 steps): 46 min on 16 vCPUs (AMD EPYC).", "VASP, MS2 relaxation (28 atoms, 36 k-points, 3 steps): 19 min on 32 vCPUs (AMD EPYC).", "VASP, MS2 single point with band energies (28 atoms, 18 k-points, bands at 60 k-points): 45 min on 16 vCPUs (AMD EPYC).", "Together these used 36 vCPU-hours."]}}